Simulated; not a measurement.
{"material": "amorphous Al₃₉B₂₂Ca₂₀Si₁₉ oxide", "nominal_atomic_percent": {"Al": 15.63, "B": 8.82, "Ca": 8.02, "O": 59.92, "Si": 7.62}, "how_its_cells_were_made": "The learned potential PET-MAD-S 1.6 cooled 6 melts of about 98 atoms (starting temperature 3300 to 4400 K) at 91 to 120 K/ps, with its pressure corrected to DFT's, to 45% of their starting temperature, and then to 300 K in a few ps. VASP, in r²SCAN+rVV10 without spin, then relaxed each glass's atoms and volume at 0 K. Springs kept the hot anions from pairing. So fast a quench leaves more disorder than a real glass has, and the composition may really crystallise or unmix.", "cell": "Number 4 of 6. One cell's values scatter about the glass's.", "atoms_in_the_cell": {"Al": 15, "B": 9, "Ca": 8, "O": 58, "Si": 7}, "structure": {"method": "A learned potential's quench, last relaxed in r²SCAN+rVV10 by our DFT code.", "cubic_cell_side_angstrom": 10.585, "positions_angstrom": {"Al": [[7.99, 4.49, 4.67], [0.32, 10.26, 3.67], [3.26, 0.59, 4.53], [2.38, 4.72, 2.24], [3.34, 6.43, 10.38], [3.42, 3.82, 4.94], [0.33, 3.8, 5.88], [3.73, 7.27, 2.8], [10.52, 9.35, 0.79], [6.36, 6.34, 9.16], [4.94, 8.97, 5.18], [1.97, 10.4, 9.76], [10.26, 8.41, 6.23], [8.34, 0.28, 2.16], [7.43, 3.15, 2.14]], "B": [[3.63, 8.76, 0.98], [5.48, 1.86, 8.81], [3.19, 9.81, 7.01], [2.14, 0.75, 1.86], [8.66, 10.22, 7.94], [9.71, 2.21, 3.94], [7.9, 10.0, 10.41], [9.49, 6.28, 5.17], [7.99, 1.8, 8.05]], "Ca": [[7.96, 10.49, 5.02], [0.02, 6.84, 2.77], [5.25, 0.35, 1.61], [4.01, 2.96, 10.58], [2.53, 1.84, 7.28], [7.03, 7.78, 1.94], [5.3, 9.35, 9.07], [2.38, 6.65, 5.69]], "O": [[6.68, 4.36, 3.36], [1.84, 4.46, 5.35], [4.81, 10.46, 4.26], [0.15, 7.0, 5.04], [9.54, 4.91, 5.75], [1.94, 0.4, 3.25], [6.82, 9.49, 0.43], [9.43, 9.24, 7.59], [7.84, 9.51, 3.06], [0.39, 3.38, 10.16], [8.99, 2.38, 8.79], [7.86, 10.18, 9.06], [2.27, 6.23, 3.11], [2.86, 7.62, 1.06], [3.36, 2.15, 5.18], [1.11, 8.01, 7.24], [9.36, 7.94, 0.74], [9.04, 10.47, 0.55], [5.14, 6.24, 2.33], [0.83, 3.9, 2.14], [4.27, 9.0, 6.85], [4.34, 2.47, 8.38], [9.71, 1.0, 3.18], [10.21, 9.76, 5.13], [8.78, 7.26, 6.16], [6.82, 7.66, 8.05], [2.53, 10.36, 5.94], [6.02, 4.97, 8.18], [0.96, 1.15, 9.0], [0.86, 8.94, 9.82], [7.1, 1.45, 2.19], [3.88, 4.09, 3.19], [4.53, 8.8, 2.01], [5.78, 3.71, 1.26], [6.47, 6.19, 5.86], [0.03, 2.36, 4.9], [8.86, 3.39, 1.17], [4.93, 7.0, 9.92], [1.29, 0.22, 0.9], [0.28, 9.03, 2.47], [10.09, 6.81, 9.02], [6.68, 2.05, 8.13], [8.7, 6.07, 3.96], [3.2, 1.51, 1.57], [3.11, 4.91, 0.65], [8.42, 0.78, 7.16], [8.65, 3.05, 3.75], [6.99, 3.74, 5.93], [7.7, 6.23, 10.31], [10.13, 5.59, 0.75], [2.96, 10.29, 8.27], [3.97, 7.74, 4.46], [6.65, 8.78, 5.66], [2.18, 6.67, 9.12], [5.44, 1.12, 9.96], [0.6, 3.18, 7.51], [4.42, 4.72, 6.02], [3.51, 9.71, 0.04]], "Si": [[0.92, 7.6, 8.79], [7.19, 7.48, 6.49], [9.26, 6.62, 10.4], [5.32, 4.65, 2.51], [0.04, 2.48, 8.86], [10.31, 3.97, 0.94], [5.94, 4.78, 6.58]]}}, "density": {"method": "The volume that VASP's r²SCAN+rVV10 gave after the learned potential's quench.", "known_error": "It was 4% from the measured density (root mean square) in 45 oxide glasses and dense films.", "g_per_cm3": 2.73}, "thermal_conductivity": {"method": "Calculated by the harmonic theory of Allen and Feldman, in r²SCAN+rVV10 without spin, by our plane-wave PAW DFT code. That relaxed the cell's atoms again at its volume, to 0.003 eV/Å, and found its force constants by perturbation theory, at 500 eV and Γ. They were interpolated to 4×4×4 wavevectors, with the long-ranged forces of the Born charges. A mode's diffusivity sums its couplings to the others by the heat flux, and we gave that sum's delta function a Gaussian's standard deviation of 1.5 meV, which is four spacings of the lower half of the modes. The modes have Bose–Einstein statistics, and the structure is frozen at every temperature. Anharmonicity, the long free paths of sound waves, any electrons' heat and a film's interfaces are left out.", "known_error": "It usually reads low, and it failed its check on films. For about 55 bulk oxide glasses at room temperature, it gave a median 0.8 of the measured value, and 0.65 to 1.1 for eight in ten. About a quarter of those were measured as diffusivities, which we multiplied by our own heat capacities. For 19 oxide and nitride films the median was 0.8 too, but that range was 0.5 to 1.6, and it predicted the changes between one laboratory's films no better than assuming none. In–Zn and In–Ga–Zn oxides read 0.45 to 0.75, and no oxide of Hf or Zr could be checked. Other temperatures are nearly unchecked, and the cold values can be much lower still, as Si₃N₄'s was at 100 K.", "at_300_k_w_per_m_k": 0.957, "along_x_y_and_z_at_300_k_w_per_m_k": [1.0, 0.867, 1.0], "by_temperature_w_per_m_k": {"100 K": 0.467, "150 K": 0.664, "200 K": 0.798, "250 K": 0.891, "300 K": 0.957, "400 K": 1.04, "500 K": 1.09, "600 K": 1.13}}, "dielectric_response": {"method": "Perturbation theory in r²SCAN+rVV10 by our DFT code, on a shifted 2×2×2 mesh, with the ions' part from the harmonic modes at Γ. One soft mode can dominate that part in a cell.", "known_error": "These weren't themselves checked against measurements. In 356 oxide cells both constants were a median 2% above those of a method in VASP, whose static constant erred by about 25% against measured oxides. That one was 1.6 to 1.8 times too high for five of nine films with much La or Zr, and only 0.4 to 0.6 of the four highest measured constants, those of Nb₂O₅, SrTa₂O₆, LaLuO₃ and a bismuth borate.", "electronic_dielectric_constant": 2.6, "static_dielectric_constant": 7.62, "mean_born_charges_e": {"Al": 2.7, "B": 2.15, "Ca": 2.35, "O": -1.74, "Si": 3.15}}, "run_times": ["r²SCAN+rVV10 relaxation, perturbation theory with a field and Allen–Feldman sums in our DFT code (97 atoms): 360 s on 16 vCPUs (AMD EPYC)."]}